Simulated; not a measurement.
{"formula": "Ge2As2Te5", "space_group": "P-3m1", "property": "vacancy", "of": {"defect": "As vacancy", "charge": 0}, "method": {"name": "r²SCAN+rVV10 supercell, relaxed in a fixed cell", "program": "dft", "known_error": "In 25 pure metals the vacancy's energy was 0.3 eV from the measured one on average and up to 1.1 eV off, and five vacancies other than O's in compounds with a gap were 0.2 to 1.1 eV too low; no alloy or metallic compound was checked, and of magnetic compounds only two oxides, whose O vacancies were 0.3 and 0.9 eV too high."}, "notes": ["It is in a supercell of 63 atoms that repeats every 10.9 Å.", "This functional tends to spread holes that may really be localised, with a distortion and a deep level, and no starting structure was made to localise one.", "Only the neutral defect was calculated, though in a crystal with a gap a charged one may cost less.", "The values leave out spin–orbit coupling.", "The remaining notes are on the crystal's structure and ground state.", "The ground state's two gaps alone don't show whether spin–orbit coupling has inverted the bands.", "With spin–orbit coupling a gap in r²SCAN+rVV10 is usually too narrow, unless the bands are inverted, so it needn't be nearer the real one than the gap without."], "caution": "Some of these results are doubtful; see the notes after them.", "values": {"formation_energy_with_its_atom_put_in_its_element_eV": -0.05, "the_same_with_no_atom_moved_eV": 0.92, "element_as": "grey As (space group R-3m)", "change_of_net_moment_muB": null}, "structure": {"cell": {"a": 4.117, "c": 16.731}, "sites": [["Ge", "2d", "1/3", "2/3", 0.1054], ["As", "2c", 0, 0, 0.3182], ["Te", "1a", 0, 0, 0], ["Te", "2d", "1/3", "2/3", 0.4103], ["Te", "2d", "1/3", "2/3", 0.7925]], "relaxed_in": "r²SCAN+rVV10", "starting_structure": "a calculated one from the Materials Project"}, "ground_state": {"method": "r²SCAN+rVV10", "program": "dft", "energy_above_hull_meV_per_atom": 30, "magnetic_order": "none"}, "notes_on_the_results": {"notes": ["Another defect let the crystal relax to a form that is 4 meV per atom lower, so the crystal is unstable at 0 K, and these numbers are for the undistorted form.", "Since its energy is below zero, the perfect crystal would give up some As to the element.", "Relaxing moves the nearest atoms: 6 Te by 0.03 Å outwards on average.", "It has no moment in this cell, where both spins share an odd number of electrons equally, though a lone vacancy would have at least one unpaired. The crystal's gap in r²SCAN+rVV10 is 0.27 eV, and the vacancy leaves 3.0 holes in the valence band or near it. Its filled levels lie in the valence band or near it, so any electrons that it frees lie that low, which doesn't rule out a deep donor. Electrons or holes crowd the band of so small a cell, and an estimate of that, 0.34 eV, has been taken off the energy. Even so, the vacancy's energy can lie 0.5 eV from a lone one's.", "The final run's finer k-points raised the vacancy's energy by 0.28 eV, which is included. Relaxed again without the vacancy, the supercell stays 0.08 eV above the undistorted crystal, so the vacancy is set against the undistorted one, with only 0.05 eV taken off for that. A learned potential (PET-OMat) gave DFT its first guess, and found no other low minimum by pushing the atoms around this vacancy. From the undistorted crystal, DFT reached the same energy.", "The remaining notes are on the crystal's structure and ground state.", "In r²SCAN+rVV10, a gap as narrow as this crystal's is often half the real one, or less."]}, "run_times": {"this_property": ["The learned potential PET-OMat, relaxations of a supercell with a vacancy (62 atoms, 1 defect position): 27 s on 16 vCPUs (Intel Xeon).", "r²SCAN+rVV10 relaxation in a fixed cell, 3 runs (9 k-points): from 87 s (62 atoms, 11 steps) to 3.4 min (63 atoms, 10 steps) on 16 vCPUs (AMD EPYC), summing to 6.5 min.", "r²SCAN+rVV10 single point, 7 runs: from 26 s (62 atoms, 9 k-points) to 95 s (63 atoms, 24 k-points) on 16 vCPUs (AMD EPYC), summing to 7.2 min.", "r²SCAN+rVV10 single point, 2 runs (9 atoms): 8 s (168 k-points) and 8 s (63 k-points) on 4 vCPUs (AMD EPYC).", "Together these used 3.8 vCPU-hours.", "Its runs, timed or not, include those on the perfect crystal, but not any shared ones behind its element's energy."]}}